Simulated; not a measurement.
{"guest": "O", "face": "W(110)", "about": "O on the face and between the atoms under it. That bears on whether it gathers at the face of a growing film of W, or is buried in it.", "coverage": "3 O atoms in the cell, or 5.3 on each nm². One goes under the face while the others stay on their sites.", "method": "Plane-wave PAW DFT in VASP 6.6.1, with its usual datasets at 450 eV. rev-vdW-DF2 made the structures, from the proposals of the learned potential PET-MAD. RPBE, BEEF-vdW and r²SCAN+rVV10 are single points on those, with all lengths scaled to each one's own lattice. The face is an ideal one, in a small cell with no other defect, and energies are electronic unless they say otherwise. The slab is W48, 11.1 Å thick with its lowest 16 atoms held, in a cell of 0.57 nm² by 24.7 Å. Its k-mesh is 3×3 for structures and 5×5 for energies, which are extrapolated from a Gaussian smearing of 0.2 eV, and have a dipole correction. The slab's runs have no spin, and each state was tested for a magnet from one start in rev-vdW-DF2. Against rev-vdW-DF2's, lengths are +0.8% in RPBE, +0.5% in BEEF-vdW, -0.1% in r²SCAN+rVV10. A depth is measured from the surface that a ball of radius 4 Å traces as it rolls over the film's nuclei. An atom is on the face where that is negative, shallow down to 2.15 Å, and deep from there to 4.3 Å.", "search": "PET-MAD relaxed 64 layers on the lone atom's sites, and DFT 3 of them. The layer is the lowest whose atoms all stay apart and on the face. The atom that goes under is PET-MAD's most weakly bound, among those whose removal moves no other by over 0.9 Å, if there are any. PET-MAD relaxed 422 starts of that atom, on the face and under it, and found 56 minima that leave the other atoms on their sites. DFT relaxed the lowest few of each zone, and also started in up to three shallow holes where PET-MAD has no minimum. A zone's state is the lowest that ended there. Any structure in which whole planes of the film had slid was set aside, even if lower, since these values are for the unfaulted film. PET-MAD then tried 96 bands between near minima, and 48 pushes of the atom. A top is the highest saddle that DFT converged on the lowest route that was found between two states, and was followed down on both sides. A route may begin at any site on the face whose depth is less than −0.8 Å, since moves along the face are taken to be easier. A lower state or route may exist, and a hop this near the face needn't have the bulk's barrier. Last, as a test, each buried state with a film atom over 0.6 Å off its clean site was shaken at random, by about 0.08 Å an atom, and relaxed again. One such shake can miss an unstable state.", "known_errors": ["Our check against measurements, mostly quoted ones, had only lone atoms in pure metals, with no halogen and only two on a lattice site. It added the interstitials' zero-point energies. For the deepest H's energy against the enthalpy of solution in the bulk, in 14 cases (H), rev-vdW-DF2 was off by a mean 0.11 eV (24% of their mean size), and by 21% in the changes between them, which met our mark. The first figure is 42% in RPBE, 52% in BEEF-vdW and 23% in r²SCAN+rVV10. For the face's state against the deepest, beside the enthalpy of segregation, in 15 cases (C, S, Si and H), rev-vdW-DF2 was off by a mean 0.29 eV (23% of their mean size), and by 56% in the changes between them, which missed our mark. The first figure is 25% in RPBE, 25% in BEEF-vdW and 30% in r²SCAN+rVV10. Those on a lattice site were off by 0.70 eV (50%) and 0.75 eV (79%), against measurements that we had marked beforehand as weak.", "For the barriers against measured ones, most of which are of diffusion in the bulk and were set beside the inner hop's, in 15 cases (C, H, N and O), rev-vdW-DF2 was off by a mean 0.24 eV (18% of their mean size), and by 34% in the changes between them, which missed our mark. The first figure is 17% in RPBE, 19% in BEEF-vdW and 19% in r²SCAN+rVV10.", "In random samples, the differences between a case's states and tops moved by a mean 0.01 eV (1% of their mean size) and at most 0.10 eV, in 174 cases, with two more k-points each way in rev-vdW-DF2. Lone atoms' formation energies then moved by a mean 0.01 eV (1% of their mean size) and at most 0.14 eV, in 171 cases. The Bader charges' grid wasn't tested.", "Our DFT code, a second code with its own datasets, differed on the energies between states and tops by a mean 0.02 eV (1% of their mean size) and at most 0.14 eV, in 122 cases, and in r²SCAN+rVV10 by a mean 0.02 eV (1% of their mean size) and at most 0.15 eV, in 122 cases. It didn't repeat the formation energies.", "On lattice sites, a larger slab moved those differences in rev-vdW-DF2 by a mean 0.11 eV (13% of their mean size) and at most 0.53 eV, in 18 cases, and the formation energies by a mean 0.09 eV (5% of their mean size) and at most 0.59 eV, in 20 cases.", "Between the atoms, a larger slab moved those differences in rev-vdW-DF2 by a mean 0.08 eV (4% of their mean size) and at most 0.37 eV, in 9 cases, and the formation energies by a mean 0.05 eV (4% of their mean size) and at most 0.20 eV, in 9 cases.", "With three times the starts, on the same potential, 1 of 119 states and 1 of 15 tops were new or over 0.05 eV lower."], "states": {"on the face": {"mean_formation_energy_eV": {"from": "H2O less H2, in the gas", "rev-vdW-DF2": -1.88, "RPBE": -1.45, "BEEF-vdW": -1.71, "r²SCAN+rVV10": -1.94, "range": "0.49 eV, 28% of their mean size", "signs": "agree"}, "in_rev-vdW-DF2": {"depth_Å": -1.55, "height_over_the_clean_face's_outermost_atoms_Å": 1.25, "nearest_neighbours_Å": {"W": [2.04, 2.05, 2.1]}, "nearest_other_guest_Å": 2.77, "bader_charge_e": -1.06, "largest_move_of_a_film_atom_Å": 0.14, "strain_energy_of_the_film_without_its_guests_on_the_structures_mesh_eV": 0.34, "wavenumbers_cm-1": "377 398 537", "it_and_its_neighbours_Å": "O 0.00 0.00 1.25; W 0.82 -1.43 0.05; W 0.92 1.41 0.08; W -1.67 0.49 0.07; O 2.60 1.02 1.26; O -2.63 -0.86 1.26"}}, "shallow": {"energy_over_that_on_the_face_eV": {"rev-vdW-DF2": 4.08, "RPBE": 4.26, "BEEF-vdW": 4.23, "r²SCAN+rVV10": 4.37, "range": "0.29 eV, 7% of their mean size", "signs": "agree"}, "in_rev-vdW-DF2": {"depth_Å": 0.52, "height_over_the_clean_face's_outermost_atoms_Å": -0.67, "nearest_neighbours_Å": {"W": [1.97, 2.02, 2.08, 2.12]}, "nearest_other_guest_Å": 2.71, "bader_charge_e": -1.23, "largest_move_of_a_film_atom_Å": 0.73, "strain_energy_of_the_film_without_its_guests_on_the_structures_mesh_eV": 2.38, "wavenumbers_cm-1": "323 453 668", "it_and_its_neighbours_Å": "O 0.00 0.00 -0.67; W 0.08 1.51 0.60; W 0.11 -1.90 0.00; W -1.17 -0.76 -2.21; W 1.49 0.21 -2.17; O -0.92 2.88 1.51; O 1.79 0.65 1.25"}}, "deep": {"energy_over_that_on_the_face_eV": {"rev-vdW-DF2": 4.62, "RPBE": 4.79, "BEEF-vdW": 4.83, "r²SCAN+rVV10": 4.97, "range": "0.35 eV, 7% of their mean size", "signs": "agree"}, "in_rev-vdW-DF2": {"depth_Å": 3.51, "height_over_the_clean_face's_outermost_atoms_Å": -3.71, "nearest_neighbours_Å": {"W": [1.97, 1.98, 1.98, 1.98]}, "nearest_other_guest_Å": 5.73, "bader_charge_e": -1.24, "largest_move_of_a_film_atom_Å": 0.33, "strain_energy_of_the_film_without_its_guests_on_the_structures_mesh_eV": 1.88, "wavenumbers_cm-1": "424 687 726", "it_and_its_neighbours_Å": "O 0.00 0.00 -3.71; W -0.38 -0.54 -1.85; W 1.07 -1.49 -4.43; W -1.77 0.51 -4.43; W 1.06 1.49 -4.47; O -2.53 -0.84 1.36; O 0.05 -2.67 1.36"}}}, "barriers": {"rates": "By transition-state theory for one atom, at kT/h over the highest in free energy of the top and the two states, with no tunnelling or count of equivalent paths. Only that atom vibrates, harmonically and as in rev-vdW-DF2, with modes under 50 cm⁻¹ raised to that. At a top it has the two modes across its own motion.", "°C": [200, 300, 400], "from the face to the shallow state": {"route": "PET-MAD's route has 2 saddles, of which DFT tried the highest 1.", "inward": {"barrier_eV": {"rev-vdW-DF2": 4.11, "RPBE": 4.28, "BEEF-vdW": 4.26, "r²SCAN+rVV10": 4.4, "range": "0.29 eV, 7% of their mean size"}, "rev-vdW-DF2_zero_point_change_to_the_top_eV": -0.01, "rev-vdW-DF2_prefactor_at_300_°C_per_s": "5.7e+12", "log10_rate_constant_per_s": {"rev-vdW-DF2": [-30.9, -23.3, -17.9], "RPBE": [-32.7, -24.8, -19.2], "BEEF-vdW": [-32.6, -24.7, -19.1], "r²SCAN+rVV10": [-34.1, -25.9, -20.1], "range": [3.2, 2.6, 2.2]}}, "outward": {"no_single_barrier_or_rate": "On PET-MAD the route passes a minimum 3.7 eV under this state, at a depth of -1.5 Å, from which it has to climb 0.9 eV. If it is that deep, it would hold the atom, and the top's height wouldn't give the time that this way takes.", "top_over_this_state_eV": {"rev-vdW-DF2": 0.03, "RPBE": 0.02, "BEEF-vdW": 0.03, "r²SCAN+rVV10": 0.03, "range": "0.01 eV, of values near zero"}}, "top_in_rev-vdW-DF2": {"depth_Å": 0.58, "height_over_the_clean_face's_outermost_atoms_Å": -0.71, "nearest_neighbours_Å": {"W": [1.98, 2.01, 2.05, 2.08]}, "nearest_other_guest_Å": 2.63, "bader_charge_e": -1.22, "largest_move_of_a_film_atom_Å": 0.59, "strain_energy_of_the_film_without_its_guests_on_the_structures_mesh_eV": 2.24, "wavenumbers_cm-1": "557 622", "it_and_its_neighbours_Å": "O 0.00 0.00 -0.71; W -0.08 1.59 0.47; W -0.14 -1.82 0.12; W 1.34 0.37 -2.22; W -1.32 -0.63 -2.19; O -1.08 2.88 1.48; O 1.61 0.76 1.22"}, "minima_on_its_two_sides_in_rev-vdW-DF2": {"outer": {"is": "with a further guest on another site", "depth_Å": -1.54, "eV_against_the_top_on_the_structures_mesh": -3.96}, "inner": {"is": "shallow", "depth_Å": 0.55, "eV_against_the_top_on_the_structures_mesh": -0.01}}}, "from the shallow state to the deep state": "Unknown, which doesn't show that it's high. The search hadn't ended after 170 DFT calculations."}, "doubts": ["Some of these results are doubtful; see the notes after them."], "notes_on_the_results": {"doubts": ["The shallow state isn't the lowest that was found. A structure with a further guest on another site lies 0.38 eV lower, in rev-vdW-DF2 on the structures' mesh, and such structures weren't sought for themselves.", "The deep state wasn't fully relaxed, and has a force of 0.03 eV/Å."]}, "run_times": ["rev-vdW-DF2 single points on a crystal at several volumes in VASP (1 atoms): 403 s on 16 vCPUs (AMD EPYC).", "RPBE single points on a crystal at several volumes in VASP (1 atoms): 21 s on 16 vCPUs (AMD EPYC).", "BEEF-vdW single points on a crystal at several volumes in VASP (1 atoms): 228 s on 16 vCPUs (Intel Xeon).", "r²SCAN+rVV10 single points on a crystal at several volumes in VASP (1 atoms): 94 s on 16 vCPUs (AMD EPYC).", "a search with the learned potential PET-MAD, 8 runs (48 to 51 atoms): 14 to 2,838 s each on 16 vCPUs (AMD EPYC, Intel Xeon).", "rev-vdW-DF2 relaxation of a slab in VASP, with the learned potential PET-MAD choosing the steps, 26 runs (48 to 51 atoms): 420 to 3,693 s each on 16 vCPUs (AMD EPYC, Intel Xeon).", "rev-vdW-DF2 single point on a slab in VASP, with Bader's charges by critic2, 7 runs (48 to 51 atoms): 610 to 1,094 s each on 16 vCPUs (AMD EPYC, Intel Xeon).", "RPBE, BEEF-vdW and r²SCAN+rVV10 single points on a slab in VASP, 5 runs (48 to 51 atoms): 2,260 to 4,997 s each on 16 vCPUs (AMD EPYC, Intel Xeon).", "rev-vdW-DF2 test for spin in VASP (48 atoms): 1,117 s on 16 vCPUs (AMD EPYC).", "rev-vdW-DF2 test for spin, force constants of a guest, and single point without it in VASP, 4 runs (51 atoms): 1,645 to 2,945 s each on 16 vCPUs (AMD EPYC, Intel Xeon).", "rev-vdW-DF2 search for a saddle in VASP, with the learned potential PET-MAD choosing the steps, 5 runs (51 atoms): 1,231 to 2,336 s each on 16 vCPUs (AMD EPYC, Intel Xeon).", "rev-vdW-DF2 band between two minima in VASP, with the learned potential PET-MAD choosing the steps, 3 runs (51 atoms): 6,985 to 28,288 s each on 32 vCPUs (AMD EPYC).", "rev-vdW-DF2 relaxations from a saddle's two sides in VASP, with the learned potential PET-MAD choosing the steps (51 atoms): 7,810 s on 16 vCPUs (Intel Xeon).", "rev-vdW-DF2 relaxation of a molecule, and its single points in four functionals, in VASP, 2 runs (2 to 3 atoms): 132 to 209 s each on 16 vCPUs (AMD EPYC)."]}